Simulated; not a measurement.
{"formula": "Zr4Co2In4Sn", "space_group": "P2/m", "property": "surface energy and work function", "of": {"face": "(1 0 0)", "terminations": ["Sn, with In at 0.31 Å beneath it as cut", "In, with Zr at 1.88 Å beneath it as cut"]}, "method": {"name": "r²SCAN on a slab", "program": "dft", "known_error": "In our r²SCAN tests on four faces of Fe and Ni, work functions were 0.25 to 1.0 eV too low, and Fe's mean surface energy matched measurement; other magnets' are untested."}, "notes": ["The slab was started in the crystal's magnetic order, and no other was tried at the face.", "The surface stress is rough: in our test on one face of a metal, it went from 0.8 to 1.9 N/m with the mesh and the thickness.", "The moments are sizes, for each element's outermost atoms, however deep those lie. Each is within a sphere whose radius is about 0.4 of its atom's shortest bond, so a change in that bond at the face changes the value by that alone.", "The slab's two sides differ, so its energy and stress are their means, and any pair of numbers is in the order of the terminations.", "The slab is bare and stoichiometric. A learned potential (PET-OMat) chose its cut and starting positions, from which r²SCAN relaxed it, with its middle held. A reconstruction may have been missed, and no other thickness was tried.", "The values leave out spin–orbit coupling.", "The remaining notes are on the crystal's structure and ground state.", "r²SCAN puts the magnetic metals Cr, Fe and Co too low in energy beside many of their compounds, so one that has been made can seem unstable, most of all where that element is among its competing phases.", "r²SCAN can give a metal moments that are too large, or that the real one lacks, and can choose the wrong order."], "structure": {"cell": {"a": 7.446, "b": 3.258, "c": 9.246, "beta": 95.11}, "sites": [["Zr", "2m", 0.2948, 0, 0.559], ["Zr", "2m", 0.3144, 0, 0.149], ["Co", "2n", 0.4259, 0.5, 0.3667], ["In", "2n", 0.042, 0.5, 0.3315], ["In", "2n", 0.3415, 0.5, 0.8522], ["Sn", "1b", 0, 0.5, 0]], "relaxed_in": "r²SCAN", "starting_structure": "a calculated one, made by putting other elements into a structure from the Materials Project or the Crystallography Open Database and relaxing it with the learned potential PET-OMat", "slab": {"atoms": 22, "thickness_A": 14.8, "surface_cell": {"a": 3.26, "b": 9.25, "gamma": 90.0}}}, "values": {"mean_surface_energy_J_per_m2": 1.18, "work_function_eV": [4.59, 4.59], "mean_tensile_surface_stress_averaged_over_directions_N_per_m": 1.8, "outer_atoms_move_out_from_slab_middle_A": [{"Sn": 0.17}, {"In": -0.12}], "moment_within_spheres_of_topmost_atoms_μB": [{"Co": 1.08}, {"Co": 1.12}], "their_moment_within_spheres_in_the_crystal_μB": [{"Co": 1.24}, {"Co": 1.24}]}, "ground_state": {"method": "r²SCAN", "program": "dft", "energy_above_hull_meV_per_atom": 22, "magnetic_order": "antiferromagnetic"}, "notes_on_the_results": {"notes": ["The cut breaks 13.3 Zr–In (3.23 Å), 10.0 In–In (3.19 to 3.23 Å), 6.6 In–Sn (2.99 to 3.05 Å) and 6.6 Zr–Sn (3.08 Å) bonds per nm², for the two new faces together.", "Another cut of this face gives 1.18 J/m²."]}, "run_times": {"this_property": ["The learned potential PET-OMat, first guess at the structure, which DFT may not use (22 atoms): 10 s on 4 vCPUs (AMD EPYC).", "The learned potential PET-OMat, screening and relaxations of candidate slabs, 3 runs (at most 96 atoms): from 55 s (1 face) to 3.1 min (12 faces) on 16 vCPUs, summing to 5.0 min.", "r²SCAN relaxation in a fixed cell, 7 runs (spin-polarised, cell with vacuum): from 92 s (22 atoms, 48 k-points, 5 steps) to 4.8 min (44 atoms, 36 k-points, 5 steps) on 16 vCPUs, summing to 19 min.", "r²SCAN single point, 9 runs (spin-polarised): from 81 s (22 atoms, 544 k-points) to 7.2 min (44 atoms, 68 k-points, cell with vacuum) on 16 vCPUs, summing to 30 min.", "Together these used 14 vCPU-hours.", "These runs were for 5 cuts of its faces together."]}}